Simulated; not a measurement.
{"fragment": "Mo(NH)Br4", "formula": "MoHNBr4", "face": "β-Mo₂N(001)", "about": "Part of a network of reactions for the thermal atomic layer deposition of Mo2N on itself. The slab was cut from the crystal at rev-vdW-DF2's lattice (a = 4.244, c = 7.987 Å), and is 10.3 Å thick, with its lowest 67% of atoms held and Mo and N outermost. In rev-vdW-DF2 it had the lowest surface energy of 12 endings with the film's own formula, of 8 low-index faces that aren't polar, each in its smallest cell. In rev-vdW-DF2's tests of this slab with Cl, CO and an adatom, a finer k-mesh than the energies' moved an energy of adsorption by up to 0.03 eV (1.3%), a wider cell (where the site was the same) by 0.01 eV (0.4%), and more held layers by 0.01 eV (0.6%), where the percentages are of those energies' mean size. In rev-vdW-DF2 3.5% of the bulk crystal's phonon modes are imaginary, down to 125i cm⁻¹, so it may distort, though this slab didn't. By that functional's static energies this ending would take up more N wherever the film is stable, so a lone fragment here binds to a face that would probably be partly covered. Vibrations are taken on a rigid slab, so by the reduced mass the stretch of a bond to one of its N, other than H's, can be a quarter or more too low. The film is taken to be this form of the crystal, though it may grow in another, or be amorphous.", "method": "Plane-wave PAW DFT. rev-vdW-DF2 made the structures and vibrations, from starts that learned potentials proposed, and r²SCAN+rVV10, optB88-vdW and RPBE are single points on those structures. optB88-vdW is close kin to rev-vdW-DF2, so their agreement shows little, and RPBE has no dispersion, so it binds large fragments too weakly. A star marks what is adsorbed. Each fragment is alone in its cell on a clean face, where a film that grows is crowded and rough. Energies are electronic, with no zero-point energy unless they say so. The slab is Mo72N36, with its lowest 72 atoms held, in a cell of 1.08 nm² by 27.5 Å, with a dipole correction. Its k-mesh is 2×2 shifted for structures and 3×3 shifted for energies, which are extrapolated from a Gaussian smearing of 0.2 eV. Each energy had a search for lower electronic states. rev-vdW-DF2's also tested for a magnet, and the other methods have spin only where it found one. Free molecules and solids were relaxed in rev-vdW-DF2 too, in cells and meshes of their own, and each method has one cutoff for them and the slab. Atoms count as bonded within 1.22 times the sum of their covalent radii plus 0.1 Å, and hollows of different stacking aren't told apart. Wavenumbers are with the slab held still, so by the reduced mass the stretch of a bond to one of its atoms is too low, by up to about half where that atom is much the lighter.", "search": "The learned potential PET-MAD relaxed 112 starts, which were made by docking it at random sites. It then tried 96 changes to the lowest. Another learned potential relaxed 144 more starts. DFT relaxed 3 of the proposed structures.", "known_errors": ["Against 9 binding energies of H, O and small molecules on Ru, Rh and Ir, derived from measurements, the mean absolute error was 0.33 eV (29% of the mean size) in rev-vdW-DF2, 0.49 (43%) in r²SCAN+rVV10, 0.33 (29%) in optB88-vdW and 0.29 (25%) in RPBE. In rev-vdW-DF2, all of them were too strong. RPBE's error is mostly that of NH₃ and two alkanes, which it binds too weakly or not at all. In rev-vdW-DF2, 7 differences between them of over 0.2 eV (0.61 on average) were 25% off, and 100% had the right sign. So rev-vdW-DF2 missed our pass mark (0.2 eV and 25%, with differences under 50% off and 85% right in sign). Trends between faces are barely tested. No measured case had a halogen, a precursor or a large ligand, or was on Mo or a compound.", "In all 26 whole reactions that were checked against tabulated enthalpies (of metal halides, carbonyls and RuO₄), all four methods put the way from the gaseous precursor to the film too far uphill, by a mean 1.6 to 1.9 eV a molecule (47% to 57% of the mean size). Their spread doesn't show this error, and how it's shared among the steps is unknown.", "A random 75 early fragments were searched again, about three times as hard and from another seed. In rev-vdW-DF2 that found a state over 0.1 eV lower (3% of a mean formation energy) in 6 of them, by at most 0.8 eV. The larger ones among them had had about 50 to 65 starts on PET-MAD, where later ones have 112."], "first_starts_that_became_something_else_on_PET-MAD": {"Mo(NH)Br3* + Br*": 56, "Mo(NH)Br2* + 2 Br*": 27, "Mo(NH)Br* + 3 Br*": 4, "MoHNBr4*": 1}, "formation_energy_eV": {"reaction": "Mo(solid) + 4 HBr(g) + NH3(g) → Mo(NH)Br4* + 3 H2(g)", "rev-vdW-DF2": -7.14, "r²SCAN+rVV10": -7.72, "optB88-vdW": -7.48, "RPBE": -4.87, "range": "2.85 eV, 42% of their mean size (0.58 eV without RPBE)", "signs": "agree"}, "in_rev-vdW-DF2": {"bonded": "Mo to 4 Mo; Br to 1 Mo (×3); N to 1 Mo", "bonds_to_the_slab_Å": {"Mo1–Mo(s)": [2.88, 2.94, 2.95, 3.08], "Br2–Mo(s)": [2.58], "Br4–Mo(s)": [2.57], "Br5–Mo(s)": [2.57], "N6–Mo(s)": [2.0]}, "own_bonds_Å": {"Mo1–Br2": 2.73, "Mo1–Br3": 2.57, "Mo1–Br4": 2.63, "Mo1–Br5": 2.63, "Mo1–N6": 1.87, "N6–H7": 1.03}, "bader_charge_e": -1.31, "bader_charges_e": {"Mo1": 1.23, "Br2": -0.49, "Br3": -0.49, "Br4": -0.44, "Br5": -0.44, "N6": -1.08, "H7": 0.4}, "work_function_eV": {"clean": 4.15, "with_it": 5.32}, "d_band_centre_of_the_bonded_atoms_when_clean_eV": -0.3, "largest_move_of_a_slab_atom_Å": 0.14, "wavenumbers_cm-1": "42 44 62 70 88 101 101 110 130 149 159 175 180 207 241 246 510 568 701 815 3357", "poses_and_their_eV_above_it_on_the_structures_mesh": [["Mo to 4 Mo; Br to 1 Mo (×3); N to 1 Mo", 0.0], ["Mo to 4 Mo; Br to 1 Mo (×3); N to 1 Mo", 0.17], ["Mo to 4 Mo and 1 N; Br to 2 Mo (×2); Br to 1 Mo; N to 2 Mo", 0.25]], "structure_Å": "Mo1 0.00 0.00 1.90; Br2 1.92 1.90 2.29; Br3 -0.19 -0.19 4.45; Br4 -1.74 1.93 2.29; Br5 1.93 -1.74 2.29; N6 -1.33 -1.31 1.79; H7 -1.82 -1.80 2.55; Mo(s) -1.39 -1.38 -0.21; Mo(s) 1.57 1.55 -0.25; Mo(s) -1.36 1.54 -0.22; Mo(s) 1.53 -1.37 -0.22"}, "run_times": ["a search for a fragment's poses with the learned potential PET-MAD (115 atoms): 843 s on 16 vCPUs (AMD EPYC).", "relaxations with a learned potential, and not DFT (115 atoms): 25 s on one shared H100.", "rev-vdW-DF2 relaxation of a slab, 4 runs (108 to 115 atoms): 56 to 362 s each on 16 vCPUs (AMD EPYC, Intel Xeon).", "rev-vdW-DF2 single point on a slab, with a search for lower electronic states, 3 runs (108 to 115 atoms): 31 to 1,487 s each on 16 vCPUs (AMD EPYC, Intel Xeon).", "r²SCAN+rVV10 single point on a slab, with a search for lower electronic states, 2 runs (108 to 115 atoms): 227 to 399 s each on 16 vCPUs (AMD EPYC, Intel Xeon).", "optB88-vdW single point on a slab, with a search for lower electronic states, 2 runs (108 to 115 atoms): 95 to 125 s each on 16 vCPUs (AMD EPYC, Intel Xeon).", "RPBE single point on a slab, with a search for lower electronic states, 2 runs (108 to 115 atoms): 90 to 122 s each on 16 vCPUs (AMD EPYC, Intel Xeon).", "rev-vdW-DF2 force constants of an adsorbate by finite differences in the DFT code, 2 runs (115 atoms): 444 to 582 s each on 16 vCPUs (AMD EPYC, Intel Xeon)."]}